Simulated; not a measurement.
{"material": "amorphous Ge₂₆Se₃₇Te₃₇", "family": "chalcogenide glasses", "design": {"Ge": 26, "As": 0, "Sb": 0, "Si": 0, "Ga": 0, "chalcogens": {"Te": 50, "Se": 50}}, "nominal_atomic_percent": {"Ge": 26, "Se": 37.0, "Te": 37.0}, "method": "A learned potential (a NEP fitted to r²SCAN-D3) cooled 16 melts of about 400 atoms from 1400 K at 0.5 K/ps in LAMMPS. The melts were cooled under 0.1 GPa, which was then released. The densities and neighbours are the potential's, at 300 K, over the 16 that stayed amorphous. The mean coordination counts an atom's neighbours, which lie within 1.18 times the sum of the covalent radii. The neighbours are counted in the same way. The rest are means over small cells, which the potential quenched faster. r²SCAN-D3 in the DFT code relaxed the atoms without spin, in a cell whose volume the potential had set, and HSE06 was run on the result. A gap lies between a cell's highest filled and lowest empty levels at Γ. The gap without tail states leaves about four orbitals per hundred atoms out of each band. The formation energy is from the elements' crystals, with no correction. The quench is many orders of magnitude faster than any real melt's, and the glass has no hydrogen or pores, so a deposited film may be denser or lighter. This composition may crystallise or unmix when it is really melted. In tests r²SCAN-D3 lowered the potential's resting cells by 20 to 75 meV/atom, so the potential's structures are approximate.", "check_against_measurements": {"summary": "This method's density was compared with 44 bulk chalcogenide glasses. It was 5% low on average and 12% low at worst, and a change between any two was off by 4.4% (root mean square). Between like glasses of one series it did no better than keeping the volume of an atom constant. The error follows the composition, for a reason that is unchecked. Ge–As–Se glasses with at most 25% Ge and at least 60% Se were 6 to 10% too light and GeS₂ 12%, while selenides with 33 to 40% Ge were within 2%, glasses with Ga within about 3%, and tellurides 0 to 5% too light. The number density is the same quantity over the known mean mass, so it has the same errors. No deposited film was compared, and nor was any gap, formation energy or coordination number.", "properties": {"density": {"bar": "met", "least_change_taken_as_resolved": "13%"}, "number density": {"bar": "met", "least_change_taken_as_resolved": "13%"}}}, "density_g_per_cm3": {"mean": 4.683, "standard_error": 0.012}, "atoms_per_nm3": {"mean": 29.591, "standard_error": 0.075}, "mean_coordination": {"mean": 2.568, "standard_error": 0.006}, "formation_energy_ev_per_atom": {"mean": -0.057, "standard_error": 0.001}, "r2scan_gap_ev": {"mean": 0.64, "standard_error": 0.106}, "r2scan_gap_without_tail_states_ev": {"mean": 1.205, "standard_error": 0.036}, "hse06_gap_ev": {"mean": 0.987, "standard_error": 0.132}, "hse06_gap_without_tail_states_ev": {"mean": 1.623, "standard_error": 0.04}, "each_glass_density_g_per_cm3": [4.701, 4.673, 4.644, 4.682, 4.655, 4.717, 4.738, 4.699, 4.66, 4.688, 4.728, 4.553, 4.655, 4.713, 4.677, 4.755], "neighbours": {"Ge": {"Ge": {"number": 0.082, "distance_angstrom": 2.537}, "Se": {"number": 2.641, "distance_angstrom": 2.402}, "Te": {"number": 1.221, "distance_angstrom": 2.642}}, "Se": {"Ge": {"number": 1.856, "distance_angstrom": 2.402}, "Se": {"number": 0.006, "distance_angstrom": 2.398}, "Te": {"number": 0.17, "distance_angstrom": 2.606}}, "Te": {"Ge": {"number": 0.858, "distance_angstrom": 2.642}, "Se": {"number": 0.17, "distance_angstrom": 2.606}, "Te": {"number": 1.111, "distance_angstrom": 2.823}}}, "small_cells": {"asked": 6, "relaxed": 6, "with_hse06": 6, "whose_relaxation_ended_early": 0, "with_crystalline_order": 0}, "run_times": ["a learned potential's quench at 0.5 K/ps in LAMMPS, 4 melts to a run, 4 runs (400 atoms): 6,082 to 6,176 s each on 4 vCPUs (AMD EPYC).", "a learned potential's quench of 6 small cells in LAMMPS (81 atoms): 216 s on 4 vCPUs (AMD EPYC).", "r²SCAN-D3 relaxation, 6 runs (81 atoms): 276 to 402 s each on 16 vCPUs (Intel Xeon).", "r²SCAN-D3 single point, 6 runs (81 atoms): 10 to 20 s each on 16 vCPUs (AMD EPYC, Intel Xeon).", "HSE06 single point, 6 runs (81 atoms): 37 to 50 s each on 16 vCPUs (AMD EPYC, Intel Xeon)."]}